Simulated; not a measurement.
{"formula": "GeTe2", "space_group": "I-42d", "property": "surface energy and band edges", "of": {"face": "(1 0 1)", "terminations": ["half a plane of Te, with Te at 1.27 Å and Ge at 2.00 Å beneath it as cut", "half a plane of Te, with Te at 1.27 Å and Ge at 2.00 Å beneath it as cut"]}, "method": {"name": "r²SCAN+rVV10 on a slab, with HSE06 for the band edges that are marked so", "program": "dft", "known_error": "In our tests on ten faces, ionisation energies were on average 0.4 eV off in HSE06 and 0.8 in r²SCAN, and up to 1.1 and 1.7 too low (MgO), and seven faces' affinities 0.3 and 0.4 eV off on average, and up to 0.9 and 1.2; the surface energy is untested."}, "notes": ["The cut leaves half of one plane on each side, and a face that ends in a whole plane can have very different values.", "The cut breaks 2.6 Ge–Te (2.60 Å) bonds per nm², for the two new faces together.", "The slab's two sides end in the same planes, but their atoms may lie differently, so its energy and stress are their means, and any pair of numbers has one for each.", "The slab is bare and stoichiometric. A learned potential (PET-OMat) chose its cut and starting positions, from which r²SCAN+rVV10 relaxed it, with its middle held. A reconstruction may have been missed.", "The remaining notes are on the crystal's structure and ground state.", "With spin–orbit coupling a gap in r²SCAN+rVV10 is usually too narrow, so it needn't be nearer the real one than the gap without."], "caution": "The crystal's structure or ground state is in some doubt; see the notes after the results.", "values": {"mean_surface_energy_J_per_m2": 0.33, "ionisation_energy_eV": [4.86, 4.92], "electron_affinity_eV": [4.46, 4.52], "ionisation_energy_hse06_eV": [5.03, 5.08], "electron_affinity_hse06_eV": [4.24, 4.29], "mean_tensile_surface_stress_averaged_over_directions_N_per_m": 0.4, "outer_atoms_move_out_from_slab_middle_A": [{"Te": -0.2}, {"Te": -0.2}]}, "structure": {"cell": {"a": 6.147, "c": 10.747}, "sites": [["Ge", "4a", 0, 0, 0], ["Te", "8d", 0.2611, 0.25, 0.125]], "relaxed_in": "r²SCAN+rVV10", "starting_structure": "a calculated one from the Alexandria database", "slab": {"atoms": 48, "thickness_A": 21.3, "surface_cell": {"a": 6.91, "b": 11.11, "gamma": 97.5}}}, "ground_state": {"method": "r²SCAN+rVV10", "program": "dft", "energy_above_hull_meV_per_atom": 25, "magnetic_order": "none"}, "notes_on_the_results": {"notes": ["Relaxing forms new Te–Te bonds of 2.77 Å.", "The values leave out spin–orbit coupling, which takes the crystal's gap from 0.40 to 0.23 eV, and can move both band edges.", "Another cut of this face gives 0.41 J/m².", "The remaining notes are on the crystal's structure and ground state.", "In r²SCAN+rVV10, a gap as narrow as this crystal's is often half the real one, or less."]}, "run_times": {"this_property": ["The learned potential PET-OMat, first guess at the structure, which DFT may not use (6 atoms): 10 s on 4 vCPUs (AMD EPYC).", "The learned potential PET-OMat, screening and relaxations of candidate slabs, 3 runs (at most 128 atoms): from 54 s (1 face) to 5.8 min (13 faces) on 16 vCPUs, summing to 8.2 min.", "r²SCAN+rVV10 single point, 24 runs: from 16 s (30 atoms, 6 k-points, cell with vacuum) to 3.1 min (48 atoms, 40 k-points, cell with vacuum) on 16 vCPUs (AMD EPYC), summing to 22 min.", "r²SCAN+rVV10 single point, 7 runs: from 21 s (12 atoms, 112 k-points) to 2.7 min (30 atoms, 15 k-points, cell with vacuum) on 4 vCPUs, summing to 6.6 min.", "r²SCAN+rVV10 single point (36 atoms, 15 k-points, cell with vacuum): 4 s on one H100 GPU.", "r²SCAN+rVV10 relaxation in a fixed cell, 11 runs (cell with vacuum): from 45 s (18 atoms, 16 k-points, 8 steps) to 1.9 min (48 atoms, 8 k-points, 8 steps) on 16 vCPUs (AMD EPYC), summing to 15 min.", "r²SCAN+rVV10 relaxation in a fixed cell (30 atoms, 12 k-points, cell with vacuum, 7 steps): 2.2 min on 4 vCPUs (AMD EPYC).", "r²SCAN+rVV10 single point with band energies, 6 runs (cell with vacuum): from 50 s (24 atoms, 25 k-points, bands at 20 k-points) to 2.5 min (48 atoms, 16 k-points, bands at 20 k-points) on 16 vCPUs (AMD EPYC), summing to 11 min.", "r²SCAN+rVV10 single point with band energies, 2 runs (6 atoms, bands at 1 k-point): 13 s (75 k-points) and 16 s (5×5×5 k-mesh) on 4 vCPUs (AMD EPYC).", "HSE06 single point with band energies (6 atoms, 75 k-points, bands at 3 k-points): 19 s on 16 vCPUs (AMD EPYC).", "HSE06 single point, 5 runs (cell with vacuum): from 12 min (18 atoms, 9 k-points) to 46 min (30 atoms, 6 k-points) on 16 vCPUs (AMD EPYC), summing to 2.6 h.", "HSE06 single point, unfinished (36 atoms, 6 k-points, cell with vacuum): 5.0 h on 16 vCPUs (AMD EPYC).", "Together these used 137 vCPU-hours and 4 s of an H100.", "These runs were for 6 cuts of its faces together."]}}